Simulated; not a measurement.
{"material": "A free film of tetragonal (P4₂/nmc) HfO2 with (101) faces, 6 layers of cations thick, at its crystal's own lattice, bare, doped with 1 × (1 Be for Hf and 1 O vacancy) in the cell", "series": ["A free film of tetragonal (P4₂/nmc) HfO2 with (101) faces, 6 layers of cations thick, at its crystal's own lattice, bare, doped with 1 × (a dopant's neutral group) in the cell. What changes is the dopant.", "A free film of HfO2, 6 layers of cations thick, with 4 in each, at its crystal's own lattice, doped with 1 × (1 Be for Hf and 1 O vacancy) in the cell. What changes is the phase and its face.", "A free film of a compound in the phase tetragonal (P4₂/nmc) with (101) faces, 6 layers of cations thick, at its crystal's own lattice, bare, doped with 1 × (1 Be for the host's cation and 1 O vacancy) in the cell. What changes is the compound."], "method": "Plane-wave PAW DFT in VASP 6.6.1, with static nuclei and a 600 eV cutoff, on a neutral periodic film of Hf23BeO47 with 14 Å of vacuum and a dipole correction. It was cut from the crystal's r²SCAN+rVV10 structure (indexed on a cell of 3.565, 3.565 and 5.157 Å at 90.0°, 90.0° and 90.0°), with a face of 7.131 × 7.212 Å at 60.4°. Energies are on a 1×2 k-mesh that is shifted off Γ. Levels are on a 2×2 one with Γ, which can miss a band's edge, and so are HSE06's energies, as differences from r²SCAN+rVV10's. One-shot HSE06 is HSE06's energy and levels on r²SCAN+rVV10's orbitals, without self-consistency. There is no vibrational energy, substrate or electrode. The cell has 24 cation sites, 4 in each layer, so the dopants aren't dilute. At each depth the learned potential PET-MAD, with an electrostatic term of ours, searched their sites and surroundings, from the undoped film's r²SCAN+rVV10 structure. The dopants stay in the named layers of cations, or for an anion beside them, and anything that only balances their charge may lie about a layer further. The middle is only 2 layers under a face's, so it isn't the bulk. It is both central layers, which dopants may share, so the sign of the vacuum's step there can depend on which the search took. r²SCAN+rVV10 relaxed the lowest few, with every atom free and steps from PET-MAD, and the other functionals' values are single points on the lowest that keeps the phase, or failing that the lowest. For the solution energy the undoped film takes up 1 cation of wurtzite BeO and gives off 1 cation of monoclinic HfO2. By our own mark, a doped film keeps its phase if the bonds of the half of its cations that lie furthest from the dopants are, as vectors, within 0.16 Å of the undoped film's on average.", "known_errors": ["r²SCAN+rVV10's segregation energies, against 4 estimated from annealed surfaces (Y in ZrO2 and Al2O3, Ca in MgO and Mg in Al2O3): 143% off on average (our mark is 50%), and 3 are too large in size; 4 of 4 have the right sign. This missed our marks. Their trends across dopants, and the solution energies, are unchecked.", "The crystals' ionisation energies in HSE06, one-shot or self-consistent, against 9 from photoemission on oxides and GaN: 7% off on average (our mark is 10%), and 3 are too large in size; the changes between them are 71% off (mark 50%), and 24 of 27 go the right way. This missed our marks.", "A search with twice the effort, from another seed, found a lower form, by over 0.05 eV a cell, in 3 of 35 of the dopants' depths that keep their phase. The largest gain was 1.05 eV a cell, or 70% of their mean solution energy.", "In PBEsol, Quantum ESPRESSO's energies for each area differ from VASP's by 1.1% on average, in 82 of our bare films.", "On average over the 348 of our bare HfO2 films that had both, one-shot HSE06 differs from self-consistent HSE06 by 0.3% in the energy for each area, +0.05 eV (+0.6%) in the ionisation energy and +0.13 eV (+2.5%) in the gap.", "Another code, our DFT code, with its own PAW files, puts the polar, antipolar and tetragonal crystals' r²SCAN+rVV10 energies over the monoclinic's within 2.1 meV per cation of VASP's, and within 3.5%.", "A dopant's own empty level may be further off. One-shot gaps are wider than self-consistent ones by 10% in TiO2, 32% in CeO2, and within 5% of them in our other compounds that had both.", "A doped film often has several nearly tied forms, and which is lowest can change the vacuum's step by 1 eV, or as much as its whole size."], "doubts": ["Some of these results are doubtful; see the notes after them."], "thickness_at_the_crystal's_density_nm": 1.76, "about_the_edges": "Against the vacuum beside each face. The film's own edges are its last filled and first empty levels, wherever in the film they lie.", "the_undoped_film's_own_edges_eV": {"r²SCAN+rVV10": {"top": {"ionisation_energy": 7.16, "electron_affinity": 2.4}, "bottom": {"ionisation_energy": 7.15, "electron_affinity": 2.4}, "gap": 4.76}, "one-shot HSE06": {"top": {"ionisation_energy": 7.91, "electron_affinity": 1.93}, "bottom": {"ionisation_energy": 7.9, "electron_affinity": 1.93}, "gap": 5.97}}, "about_the_sites": "Coordinations are Hoppe's effective ones, with their weighted bond lengths, and charges are Bader's. A vacancy's place is the undoped film's O site that is left over when the others are paired with the doped film's anions. Those often move so that two or more sites share the vacancy, and another of them, a few Å away, could then as well have been given.", "with_the_dopants": {"in the top layer": {"search": "PET-MAD relaxed 720 starts, of which 311 left the phase, and r²SCAN+rVV10 relaxed 4. Of PET-MAD's starts, 7 came from the forms that like dopants or hosts take. The others ended -0.71 (out of the phase), -0.71 (out of the phase) and -0.70 (out of the phase) eV from this one.", "r²SCAN+rVV10_change_in_the_bonds_far_from_them_A": 0.01, "that_change_in_each_layer_from_the_top_A": [0.75, 0.23, 0.06, 0.02, 0.01, 0.01], "solution_energy_eV_per_Be": {"r²SCAN+rVV10": 1.014, "r²SCAN": 0.859, "PBEsol": 0.924, "LDA": 1.088, "one-shot HSE06": 0.722, "methods_agree_on_the_sign": "yes"}, "change_from_the_undoped_film_in_the_top's_vacuum_over_the_bottom's_eV": {"r²SCAN+rVV10": 0.08, "r²SCAN": 0.08, "PBEsol": 0.04, "LDA": 0.04}, "the_film's_own_edges_eV": {"r²SCAN+rVV10": {"top": {"ionisation_energy": 6.54, "electron_affinity": 2.49}, "bottom": {"ionisation_energy": 6.46, "electron_affinity": 2.41}, "gap": 4.05}, "one-shot HSE06": {"top": {"ionisation_energy": 7.31, "electron_affinity": 2.02}, "bottom": {"ionisation_energy": 7.23, "electron_affinity": 1.94}, "gap": 5.29}}, "r²SCAN+rVV10_sites": [{"what": "Be", "depth_under_the_top_layer_A": 0.47, "coordination": 3.0, "bond_A": 1.569, "bader_charge_e": 1.73}, {"what": "O vacancy", "depth_under_the_top_layer_A": 0.58, "distances_to_those_before_A": [3.34]}]}, "in the second layer": {"search": "PET-MAD relaxed 609 starts, of which 200 left the phase, and r²SCAN+rVV10 relaxed 4. Of PET-MAD's starts, 11 came from the forms that like dopants or hosts take. The others ended -0.85 (out of the phase), +0.00 and +0.16 eV from this one.", "r²SCAN+rVV10_change_in_the_bonds_far_from_them_A": 0.04, "that_change_in_each_layer_from_the_top_A": [0.54, 0.56, 0.25, 0.09, 0.02, 0.02], "solution_energy_eV_per_Be": {"r²SCAN+rVV10": 1.589, "r²SCAN": 1.39, "PBEsol": 1.329, "LDA": 1.476, "one-shot HSE06": 1.201, "methods_agree_on_the_sign": "yes"}, "change_from_the_undoped_film_in_the_top's_vacuum_over_the_bottom's_eV": {"r²SCAN+rVV10": -0.85, "r²SCAN": -0.85, "PBEsol": -0.8, "LDA": -0.79}, "the_film's_own_edges_eV": {"r²SCAN+rVV10": {"top": {"ionisation_energy": 6.31, "electron_affinity": 1.86}, "bottom": {"ionisation_energy": 7.16, "electron_affinity": 2.71}, "gap": 4.45}, "one-shot HSE06": {"top": {"ionisation_energy": 7.05, "electron_affinity": 1.56}, "bottom": {"ionisation_energy": 7.91, "electron_affinity": 2.41}, "gap": 5.5}}, "r²SCAN+rVV10_sites": [{"what": "Be", "depth_under_the_top_layer_A": 3.04, "coordination": 4.0, "bond_A": 1.682, "bader_charge_e": 1.74}, {"what": "O vacancy", "depth_under_the_top_layer_A": 0.56, "distances_to_those_before_A": [3.72]}]}}, "r²SCAN+rVV10_structure_with_the_dopants_in_the_top_layer": {"cell_A": [[7.131, 0.0, 0.0], [3.565, 6.269, 0.0], [0.0, 0.0, 30.5]], "fractional_positions": {"O": "0.1227 0.2507 0.7699; 0.6599 0.1604 0.7570; 0.0328 0.7847 0.7539; 0.6340 0.7614 0.7453; 0.2711 0.9410 0.7136; 0.2754 0.3935 0.7087; 0.8381 0.3769 0.7080; 0.4662 0.6136 0.6730; 0.9276 0.6349 0.6696; 0.4944 0.0451 0.6675; 0.9539 0.0406 0.6661; 0.1189 0.2659 0.6270; 0.6027 0.2840 0.6206; 0.1560 0.7162 0.6139; 0.6307 0.7248 0.6117; 0.2690 0.9480 0.5734; 0.7860 0.9412 0.5721; 0.8150 0.3774 0.5659; 0.3024 0.3831 0.5641; 0.4507 0.6021 0.5264; 0.9433 0.6088 0.5247; 0.4799 0.0421 0.5168; 0.9769 0.0438 0.5157; 0.6120 0.2699 0.4775; 0.1181 0.2680 0.4774; 0.1507 0.7019 0.4693; 0.6449 0.7058 0.4680; 0.7863 0.9291 0.4299; 0.2830 0.9310 0.4293; 0.8159 0.3681 0.4206; 0.3149 0.3689 0.4201; 0.9527 0.5917 0.3812; 0.4553 0.5913 0.3810; 0.4843 0.0318 0.3732; 0.9820 0.0340 0.3725; 0.1230 0.2544 0.3326; 0.6208 0.2556 0.3324; 0.1504 0.6991 0.3249; 0.6504 0.6996 0.3246; 0.2906 0.9173 0.2867; 0.7921 0.9178 0.2866; 0.8197 0.3601 0.2794; 0.3181 0.3616 0.2790; 0.4603 0.5795 0.2363; 0.9589 0.5805 0.2362; 0.4833 0.0336 0.2303; 0.9842 0.0338 0.2301", "Hf": "0.9595 0.0884 0.7395; 0.4299 0.1044 0.7387; 0.9676 0.5600 0.7373; 0.2889 0.4193 0.6443; 0.7835 0.4226 0.6436; 0.2817 0.9158 0.6425; 0.7843 0.9171 0.6377; 0.6244 0.2491 0.5455; 0.1295 0.7439 0.5449; 0.1278 0.2418 0.5446; 0.6275 0.7435 0.5445; 0.9658 0.5683 0.4494; 0.4647 0.0701 0.4489; 0.9645 0.0703 0.4487; 0.4664 0.5663 0.4487; 0.3030 0.8934 0.3539; 0.8033 0.8923 0.3538; 0.8006 0.3980 0.3521; 0.3000 0.3983 0.3520; 0.6396 0.2184 0.2603; 0.1405 0.2166 0.2601; 0.1339 0.7313 0.2571; 0.6345 0.7310 0.2570", "Be": "0.4773 0.7142 0.7181"}}, "notes_on_the_results": {"doubts": ["The film with the dopants in the top layer is only metastable. Another, in which the bonds far from them change by 0.49 Å, lies 0.71 eV a cell lower in r²SCAN+rVV10. No barrier towards the lower film was calculated, so this one may only rest on a shoulder on the way there.", "The film with the dopants in the second layer is only metastable. Another, in which the bonds far from them change by 0.49 Å, lies 0.85 eV a cell lower in r²SCAN+rVV10. No barrier towards the lower film was calculated, so this one may only rest on a shoulder on the way there.", "The film with the dopants in the middle is only metastable. Another, in which the bonds far from them change by 0.45 Å, lies 1.65 eV a cell lower in r²SCAN+rVV10. No barrier towards the lower film was calculated, so this one may only rest on a shoulder on the way there.", "With the dopants in the middle, it was found to keep its phase only in another form than like films', far above one that doesn't, so the values that count from there shouldn't be compared with like films'.", "With the dopants in the middle, the bonds of a face's layer change by 0.35 Å, though the film passes our mark, so the values that count from it include that rearrangement.", "The undoped film may have such a lower form too, whether or not its own record has found one, so this doesn't show that the dopants cause it."]}, "run_times": ["a crystal's r²SCAN+rVV10 relaxation in VASP, with steps from PET-MAD, 2 runs (4 to 12 atoms): 88 to 264 s each on 8 vCPUs (AMD EPYC).", "a search of the faces with the learned potential PET-MAD, 2 runs (72 atoms): 217 to 561 s each on 16 vCPUs (AMD EPYC).", "a film's r²SCAN+rVV10 relaxation in VASP, with steps from PET-MAD, 16 runs (71 to 72 atoms): 1,087 to 2,311 s each on 16 vCPUs (AMD EPYC, Intel Xeon).", "a search of the dopants' sites with the learned potential PET-MAD, 12 runs (71 atoms): 270 to 932 s each on 32 vCPUs (AMD EPYC, Intel Xeon).", "a search of the dopants' sites with the learned potential PET-MAD, 7 runs (71 atoms): 25 to 249 s each on 8 vCPUs (AMD EPYC, Intel Xeon).", "a film's single points in VASP, in r²SCAN+rVV10, r²SCAN, PBEsol and the LDA, with Bader's charges by critic2, 4 runs (71 to 72 atoms): 1,063 to 1,618 s each on 16 vCPUs (AMD EPYC, Intel Xeon).", "a film's one-shot HSE06 single point in VASP, after one in r²SCAN+rVV10, 4 runs (71 to 72 atoms): 1,028 to 1,344 s each on 32 vCPUs (AMD EPYC, Intel Xeon).", "a crystal's single points in VASP, in r²SCAN+rVV10, r²SCAN, PBEsol and the LDA, with Bader's charges by critic2, 2 runs (4 to 12 atoms): 53 to 244 s each on 8 vCPUs (AMD EPYC).", "a crystal's one-shot HSE06 single point in VASP, after one in r²SCAN+rVV10, 3 runs (4 to 12 atoms): 38 to 234 s each on 8 vCPUs (AMD EPYC).", "a crystal's r²SCAN+rVV10 relaxation in VASP, with steps from PET-MAD (12 atoms): 473 s on 16 vCPUs (AMD EPYC).", "a crystal's single points in VASP, in r²SCAN+rVV10, r²SCAN, PBEsol and the LDA, with Bader's charges by critic2 (12 atoms): 176 s on 16 vCPUs (AMD EPYC)."]}